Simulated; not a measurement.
{"formula": "BaGe2S5", "space_group": "Fd-3m", "property": "surface energy and band edges", "of": {"face": "(1 1 0)", "termination": "0.5 S (out of GeS3), with half a plane of Ba at 0.88 Å, GeS2.5 (out of GeS3) at 1.71 Å and BaGe2S4 at 3.52 Å beneath it as cut"}, "method": {"name": "r²SCAN+rVV10 on a slab", "program": "dft"}, "notes": ["The cut isn't flat, but goes round some atoms.", "The slab is bare and stoichiometric. A learned potential (PET-OMat) chose its cut and starting positions, from which r²SCAN+rVV10 relaxed it, with its middle held.", "The remaining notes are on the crystal's structure and ground state.", "The gap in r²SCAN+rVV10 is typically 20 to 30% too narrow, by our tests."], "caution": "Some of these results are doubtful; see the notes after them.", "values": {"surface_energy_J_per_m2": null, "ionisation_energy_eV": null, "electron_affinity_eV": null}, "structure": {"origin_choice": 2, "cell": {"a": 14.936}, "sites": [["Ba", "16c", 0, 0, 0], ["Ge", "32e", 0.2913, 0.2913, 0.2913], ["S", "32e", 0.2083, 0.2083, 0.2083], ["S", "48f", 0.4501, 0.125, 0.125]], "relaxed_in": "r²SCAN+rVV10", "starting_structure": "a measured one from the Crystallography Open Database", "slab": {"atoms": 64, "thickness_A": 10.6, "surface_cell": {"a": 10.56, "b": 14.94, "gamma": 90.0}}}, "ground_state": {"method": "r²SCAN+rVV10", "program": "dft", "energy_above_hull_meV_per_atom": 0, "magnetic_order": "none"}, "notes_on_the_results": {"notes": ["More than 3.5 Å below the face, neighbouring atoms move 0.5 Å against each other as the slab relaxes, so it may no longer be a piece of this crystal. So its figures are unreliable, and none is given as a value.", "The cut breaks 5.1 Ba–S (3.23 Å) and 1.3 Ge–S (2.15 Å) bonds per nm², besides 8.9 Ba–S (3.99 Å) contacts, for the two new faces together."], "on_the_method": {"known_error": "None applies, since it gives no value."}}, "run_times": {"this_property": ["The learned potential PET-OMat, first guess at the structure, which DFT may not use (32 atoms): 11 s on 4 vCPUs (AMD EPYC).", "The learned potential PET-OMat, screening and relaxations of candidate slabs, 4 runs: from 4.2 min (at most 128 atoms, 1 face) to 7.7 min (at most 200 atoms, 2 faces) on 16 vCPUs, summing to 23 min.", "r²SCAN+rVV10 relaxation in a fixed cell, 5 runs (cell with vacuum): from 53 s (64 atoms, 4 k-points, 5 steps) to 3.8 min (192 atoms, 2 k-points, 6 steps) on 16 vCPUs (AMD EPYC), summing to 9.8 min.", "r²SCAN+rVV10 single point, 12 runs: from 22 s (64 atoms, 12 k-points) to 3.8 min (96 atoms, 24 k-points, cell with vacuum) on 16 vCPUs (AMD EPYC), summing to 19 min.", "r²SCAN+rVV10 single point, 2 runs (32 atoms): 25 s (16 k-points) and 39 s (20 k-points) on 4 vCPUs (AMD EPYC).", "r²SCAN+rVV10 single point with band energies, 2 runs (4 k-points, cell with vacuum): 2.5 min (96 atoms, bands at 12 k-points) and 11 min (192 atoms, bands at 10 k-points) on 16 vCPUs (AMD EPYC).", "r²SCAN+rVV10 single point with band energies, 2 runs (32 atoms, bands at 1 k-point): 15 s (16 k-points) and 15 s (2×2×2 k-mesh) on 4 vCPUs (AMD EPYC).", "HSE06 single point with band energies (32 atoms, 16 k-points, bands at 1 k-point): 34 s on 32 vCPUs (AMD EPYC).", "HSE06 single point (64 atoms, 4 k-points, cell with vacuum): 4.0 min on 16 vCPUs (AMD EPYC).", "Together these used 19 vCPU-hours.", "These runs were for 4 cuts of its faces together."]}}